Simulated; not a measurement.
{"formula": "MnNb4S8", "space_group": "P6_3/mmc", "property": "Bader charges", "method": {"name": "r²SCAN, with Bader's analysis of the density", "program": "our DFT code", "known_error": "In our tests on over 100 crystals, our DFT code's and VASP's mean charges of an element differed by 0.01 e in the median, and by about 0.3 e at most, in perchlorates, where our DFT code's match a calculation with all the electrons."}, "notes": ["Sites are numbered by element in the order of the structure's list, and are given only where an element's atoms differ by 0.05 e or more.", "A Bader charge is not an oxidation state: in a salt it's usually smaller, and in an alloy it also counts how the atoms share the space.", "Our own script averages the atoms' charges, and gives any maximum of the density on a bond between two like atoms of a non-metal or metalloid to those atoms.", "Electrons between the atoms, as in an electride, count as an atom's unless the density has a maximum there.", "The remaining notes are on the crystal's structure and ground state.", "Without a U, r²SCAN can turn an insulating sulfide or selenide with moments into a metal, as r²SCAN did GaV₄S₈ in our tests, though most such metals had no gap in HSE06 either.", "r²SCAN can give a metal moments that are too large, or that the real one lacks, and can choose the wrong order."], "structure": {"cell": {"a": 6.714, "c": 12.489}, "sites": [["Mn", "2a", 0, 0, 0], ["Nb", "2b", 0, 0, 0.25], ["Nb", "6h", 0.5064, 1.0128, 0.25], ["S", "4f", "1/3", "2/3", 0.6224], ["S", "12k", 0.168, 0.336, 0.1262]], "relaxed_in": "r²SCAN", "starting_structure": "a measured one from the Crystallography Open Database"}, "values": {"mean_charges_e": {"Mn": 1.28, "Nb": 1.62, "S": -0.97}, "charges_of_unlike_sites_e": {"S1": -0.88, "S2": -1.0}, "mean_basin_volumes_Å3": {"Mn": 10.9, "Nb": 13.0, "S": 22.6}}, "ground_state": {"method": "r²SCAN", "program": "our DFT code", "energy_above_hull_meV_per_atom": 0, "magnetic_order": "ferromagnetic"}, "run_times": {"this_property": ["Our DFT code, r²SCAN single point with Bader charges (26 atoms, 256 k-points, spin-polarised): 65 s on 16 vCPUs (AMD EPYC)."]}}